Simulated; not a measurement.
{"formula": "ScPd5Au2", "space_group": "Pbam", "property": "Mössbauer parameters", "of": {"nucleus": "197Au"}, "method": {"name": "r²SCAN", "program": "dft", "known_error": "Those of linear gold(I) were 11 to 38% too small, and those of square-planar gold(III) up to 1.9 mm/s off, most of all where the measured one is near zero."}, "notes": ["Spin–orbit coupling is left out, which can move the gradients at and beside Au. In our tests it moved some heavy elements' by next to nothing, and Bi's in Bi₂Se₃ by over half."], "structure": {"cell": {"a": 5.603, "b": 11.21, "c": 4.056}, "sites": [["Sc", "2a", 0, 0, 0], ["Pd", "2c", 0, 0.5, 0], ["Pd", "4g", 0.0169, 0.2461, 0], ["Pd", "4h", 0.2352, 0.8786, 0.5], ["Au", "4h", 0.233, 0.6278, 0.5]], "relaxed_in": "r²SCAN", "starting_structure": "a calculated one from the Open Quantum Materials Database"}, "values": {"sites": {"Au": {"isomer_shift_mm_per_s": null, "quadrupole_splitting_mm_per_s": -0.81, "Vzz_1e21_V_per_m2": -7.55, "asymmetry": 0.3, "Vzz_axis": "at 47° to its shortest bond (to Pd)"}}}, "ground_state": {"method": "r²SCAN", "program": "dft", "energy_above_hull_meV_per_atom": 3, "magnetic_order": "none"}, "notes_on_the_results": {"notes": ["The parameters are for atoms at rest. Velocities are for the γ ray of 77.3 keV. The splitting has the sign of eQVzz, for the ground level's tabulated quadrupole moment Q of +547 mb (Stone, IAEA, INDC(NDS)-0833, 2021).", "At Au the isomer shift comes out as +2.14 mm/s.", "By Löwdin's projections in the DFT code, Au's d orbitals hold 9.68 electrons, and dxy + dx²−y² − (dxz + dyz)/2 − dz² is −0.02, with z along the axis of Vzz. These counts move charge from anions to cations, so they compare only between sites with like neighbours, and to about 0.03 electron. A positive imbalance makes Vzz more positive, but uneven p orbitals, which aren't counted, often outweigh it.", "The isomer shift is against a source in Pt, from the density at the nucleus by a straight line that is fitted to the measured shifts of 12 sites. It misses those by nearly a fifth of their range, so the shift isn't given as a value."]}, "run_times": {"this_property": ["r²SCAN single point with electric field gradients (16 atoms, 704 k-points): 1.9 min on 4 vCPUs (Intel Xeon).", "r²SCAN single point with electric field gradients on a coarser k-mesh as a check (16 atoms, 378 k-points): 2.2 min on 4 vCPUs (Intel Xeon).", "r²SCAN single point (16 atoms, 378 k-points): 41 s on 16 vCPUs (Intel Xeon).", "Together these used 27 vCPU-minutes."]}}